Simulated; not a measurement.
{"formula": "Rh2Pt9Cu", "space_group": "P4/mmm", "property": "orbital make-up of the electronic states", "method": {"name": "r²SCAN, with Löwdin's projections of the states", "program": "our DFT code", "known_error": "In our tests on 61 crystals, our DFT code and VASP agreed within 0.05 eV on a centre and 1 point on a share nine times in ten, but another choice of orbitals often changes a share by 10 to 60% of itself, and typically moves a centre by 0.1 eV, or by 0.3 for an early metal's d and 0.7 for a metal's p."}, "notes": ["Our DFT code projects the states on free atoms' orbitals, made orthogonal by Löwdin's method, and our own script averages over energy, so counts and shares are approximate.", "A shell's centre is the mean energy of the middle 80% of its filled states, over all its element's atoms, and its marks are the means around their 10% and 90% points. Its count includes its share of the bonds, so a formally empty shell has one too.", "Energies are from the Fermi level, and states are counted down to −12 eV. A shell may have gaps between its marks, so its centre is a mean and needn't be a level. Weight in a distant band can pull a mark far out, and the centre too.", "Densities of states are of both spins, and are converged to about 5%, except beside narrow peaks and in dips. Those at the Fermi level are averaged over about 0.1 eV, so beside a steep edge they take in its tail.", "The rest of the states lies in shells that aren't named, such as most elements' outer s, or in no orbital, as between the atoms. Most metals' empty p shells aren't projected on, so their neighbours' counts and shares take in part of that weight.", "These states are calculated without spin–orbit coupling, which would split Pt 5d.", "The remaining notes are on the crystal's structure and ground state.", "The magnetic orders were compared without spin–orbit coupling, which is strong on Rh, and can change which is lowest."], "caution": "The crystal's structure or ground state is in some doubt; see the notes after the results.", "structure": {"cell": {"a": 3.891, "c": 11.7}, "sites": [["Rh", "2g", 0, 0, 0.3347], ["Pt", "1c", 0.5, 0.5, 0], ["Pt", "2e", 0, 0.5, 0.5], ["Pt", "2h", 0.5, 0.5, 0.3297], ["Pt", "4i", 0, 0.5, 0.1632], ["Cu", "1a", 0, 0, 0]], "relaxed_in": "r²SCAN", "starting_structure": "a calculated one from the Alexandria database"}, "values": {"filled_shells": {"Rh 4d": {"electrons_per_atom": 8.2, "centre_eV": -2.7, "lower_mark_eV": -5.8, "upper_mark_eV": -0.4}, "Pt 5d": {"electrons_per_atom": 8.9, "centre_eV": -3.56, "lower_mark_eV": -6.1, "upper_mark_eV": -0.8}, "Cu 3d": {"electrons_per_atom": 9.7, "centre_eV": -2.2, "lower_mark_eV": -4.1, "upper_mark_eV": -0.8}}, "states_at_the_fermi_level_per_eV_per_atom": 1.33, "mean_states_per_eV_per_atom_in_ranges_from_the_fermi_level": {"−1.5 to 0 eV": 1.33, "−0.3 to 0 eV": 1.32, "0 to 0.3 eV": 1.29, "0 to 1.5 eV": 0.62}, "shares_at_the_fermi_level_percent": {"Pt 5d": 70, "Rh 4d": 23, "Cu 3d": 2, "the rest": 5}, "states_at_the_fermi_level_per_eV_per_atom_of_its_element": {"Rh 4d": 1.81, "Pt 5d": 1.24, "Cu 3d": 0.33}}, "ground_state": {"method": "r²SCAN", "program": "our DFT code", "energy_above_hull_meV_per_atom": 12, "magnetic_order": "antiferromagnetic"}, "notes_on_the_results": {"notes": ["Within 1.5 eV of the Fermi level the density of states, per eV and atom and averaged over about 0.1 eV, is highest (1.45) at −0.60 eV. Within 1.5 eV of the Fermi level it is lowest (0.23) at +0.80 eV.", "The remaining notes are on the crystal's structure and ground state.", "DFT often gives a metal weak moments that the real one lacks, so this one's may not be real.", "Spin–orbit coupling takes the ground state's largest spin moment from 0.61 to 0.16 μB."]}, "run_times": {"this_property": ["Our DFT code, r²SCAN single point with density of states (12 atoms, 243 k-points, 1,734-point k-mesh for the density of states, spin-polarised): 2.1 min on 16 vCPUs (AMD EPYC)."]}}